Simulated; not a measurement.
{"formula": "Sr4Pt3Bi8", "space_group": "P-4m2", "property": "orbital make-up of the electronic states", "method": {"name": "r²SCAN+rVV10, with Löwdin's projections of the states", "program": "our DFT code", "known_error": "In our tests on 61 crystals, our DFT code and VASP agreed within 0.05 eV on a centre and 1 point on a share nine times in ten, but another choice of orbitals often changes a share by 10 to 60% of itself, and typically moves a centre by 0.1 eV, or by 0.3 for an early metal's d and 0.7 for a metal's p."}, "notes": ["Our DFT code projects the states on free atoms' orbitals, made orthogonal by Löwdin's method, and our own script averages over energy, so counts and shares are approximate.", "A shell's centre is the mean energy of the middle 80% of its filled states, over all its element's atoms, and its marks are the means around their 10% and 90% points. Its count includes its share of the bonds, so a formally empty shell has one too.", "Energies are from the Fermi level, and states are counted down to −12 eV, or −17 for Bi 6s and Bi 6p. A shell may have gaps between its marks, so its centre is a mean and needn't be a level. Weight in a distant band can pull a mark far out, and the centre too.", "Densities of states are of both spins, and are converged to about 5%, except beside narrow peaks and in dips. Those at the Fermi level are averaged over about 0.1 eV, so beside a steep edge they take in its tail.", "The rest of the states lies in shells that aren't named, such as most elements' outer s, or in no orbital, as between the atoms. Most metals' empty p shells aren't projected on, so their neighbours' counts and shares take in part of that weight.", "The empty d shell of Sr is projected on for the shares, and not for the counts.", "The d shell of Sr is wide enough to take in part of the neighbours' states, so its weight at the Fermi level can be too high.", "These states are calculated without spin–orbit coupling, which would split Bi 6p and Pt 5d."], "structure": {"cell": {"a": 4.695, "c": 20.287}, "sites": [["Sr", "2g", 0, 0.5, 0.1198], ["Sr", "2g", 0, 0.5, 0.6176], ["Pt", "1a", 0, 0, 0], ["Pt", "1b", 0.5, 0.5, 0], ["Pt", "1c", 0.5, 0.5, 0.5], ["Bi", "2e", 0, 0, 0.2493], ["Bi", "2f", 0.5, 0.5, 0.2501], ["Bi", "2g", 0, 0.5, 0.4353], ["Bi", "2g", 0, 0.5, 0.9272]], "relaxed_in": "r²SCAN+rVV10", "starting_structure": "a calculated one from the Alexandria database"}, "values": {"filled_shells": {"Pt 5d": {"electrons_per_atom": 9.2, "centre_eV": -3.28, "lower_mark_eV": -4.6, "upper_mark_eV": -1.6}, "Bi 6s": {"electrons_per_atom": 1.8, "centre_eV": -10.88, "lower_mark_eV": -11.9, "upper_mark_eV": -6.8}, "Bi 6p": {"electrons_per_atom": 3.6, "centre_eV": -2.36, "lower_mark_eV": -4.9, "upper_mark_eV": -0.5}}, "states_at_the_fermi_level_per_eV_per_atom": 0.53, "mean_states_per_eV_per_atom_in_ranges_from_the_fermi_level": {"−1.5 to 0 eV": 0.67, "−0.3 to 0 eV": 0.59, "0 to 0.3 eV": 0.5, "0 to 1.5 eV": 0.44}, "shares_at_the_fermi_level_percent": {"Bi 6p": 60, "Sr 4d": 19, "Pt 5d": 15, "Bi 6s": 2, "the rest": 4}, "states_at_the_fermi_level_per_eV_per_atom_of_its_element": {"Sr 4d": 0.39, "Pt 5d": 0.39, "Bi 6s": 0.022, "Bi 6p": 0.6}}, "ground_state": {"method": "r²SCAN+rVV10", "program": "our DFT code", "energy_above_hull_meV_per_atom": 82, "magnetic_order": "none"}, "notes_on_the_results": {"notes": ["Within 1.5 eV of the Fermi level the density of states, per eV and atom and averaged over about 0.1 eV, is highest (0.84) at −1.10 eV. Within 1.5 eV of the Fermi level it is lowest (0.28) at the upper end of that range."]}, "run_times": {"this_property": ["Our DFT code, r²SCAN+rVV10 single point with density of states, 2 runs (15 atoms, 192 k-points, 784-point k-mesh for the density of states): 89 s to 2.0 min each on 16 vCPUs (Intel Xeon).", "Of these, the runs added for the analysis of the shells (methods run: r²SCAN+rVV10) used 24 vCPU-minutes.", "Of these, the runs added for the analysis of the Fermi level (methods run: r²SCAN+rVV10) used 32 vCPU-minutes.", "A calculation may also rest on runs that weren't added for it."]}}